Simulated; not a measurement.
{"formula": "Ta4GaGeC2", "space_group": "P-6m2", "property": "optical response and colour of a metal", "method": {"name": "r²SCAN", "program": "dft", "known_error": "In our tests on 21 metals, its reflectance near 633 nm missed the measured one by 4 percentage points in the median, but by 19 to 28 in copper, TiN and AuAl₂, and in an earlier test by 38 in VN."}, "notes": ["The spectrum is that of independent particles, without local fields or spin–orbit coupling. The free electrons' damping isn't calculated, but taken as 0.1 eV. The transitions between bands are smeared by 0.1 eV, and their lifetimes, which would smooth peaks and dips, are left out.", "A reflectance is a flat surface's at normal incidence, and the colour is that of its mirror reflection in daylight. They and ε are means over polarisations. The film is free-standing and has that mean ε, and the sunlight is AM1.5G. The sphere is far smaller than the wavelength, and a value for a range is a mean over photon energy. The dip is the lowest clear local minimum from 390 to 750 nm, and its place is only rough.", "The lowest plasmon is taken as the first energy at which ε₁ rises through zero with an ε₂ under 2, or under 5 if that zero is sharp. The strongest peak of energy loss can lie far higher. Over 8 eV ε₁ often grazes zero, so the plasmon can be many eV wide, and another zero could have counted. Its energy hasn't been tested against measurement."], "values": {"unscreened_plasma_energy_of_free_electrons_eV": 4.58, "least_unscreened_plasma_energy_over_polarisations_eV": 2.85, "polarisation_of_plasmon_and_onset": "across c", "lowest_plasmon_eV": 21.74, "interband_onset_eV": null, "reflectance_percent": {"450 nm": 44, "550 nm": 47, "633 nm": 52, "650 nm": 52}, "permittivity_at_633_nm": {"ε1": 1.1, "ε2": 18}, "dip_in_reflectance": {"wavelength_nm": 460, "reflectance_percent": 44}, "interband_ε2": {"0.5 eV": 38, "0.75 eV": 36, "1 eV": 44, "1.25 eV": 36, "1.5 eV": 24, "2 eV": 17, "3 eV": 16, "5 eV": 11}, "colour_CIELAB": {"L*": 75, "a*": 2, "b*": 4, "C*": 4}, "sunlight_absorbed_by_an_opaque_piece_percent": 43, "daylight_through_a_10_nm_film_percent": 27, "width_of_hyperbolic_range_eV": 0.0, "absorption_of_a_small_sphere_in_water_um2_per_um3": {"400 to 700 nm": 14, "700 to 1350 nm": 5.0}, "mean_interband_ε2_from_800_to_2500_nm": 36}, "structure": {"cell": {"a": 3.187, "c": 12.879}, "sites": [["Ta", "2g", 0, 0, 0.3476], ["Ta", "2h", "1/3", "2/3", 0.1634], ["Ga", "1a", 0, 0, 0], ["Ge", "1d", "1/3", "2/3", 0.5], ["C", "2i", "2/3", "1/3", 0.255]], "relaxed_in": "r²SCAN", "starting_structure": "a calculated one from the Open Quantum Materials Database"}, "ground_state": {"method": "r²SCAN", "program": "dft", "energy_above_hull_meV_per_atom": 23, "magnetic_order": "none"}, "notes_on_the_results": {"notes": ["The free electrons' plasma energy is 4.58 eV (5.2 across c and 2.9 along c). The plasmon is given for light polarised across c, where the crystal conducts best. That polarisation's ε₁ first rises through zero at 2.16 eV, but with an ε₂ of 14 that is too damped to count as a plasmon. The lowest zero that is sharp, or has little loss, is the plasmon at 21.74 eV.", "Up to 8 eV, the mean ε₂ of the transitions between bands has a local peak of 44 at 1.0 eV. For light polarised across c, the ε₂ of the transitions between bands is already over 1 at 0.3 eV, the lowest energy that is looked at, so no onset is given. A clear window, in which it stays under 1 just above the plasmon, is looked for only where the plasmon lies under 5 eV.", "At 633 nm, by axis, ε is −1.6 + 16i across c and 6.6 + 20i along c. Depending on the polarisation, it reflects 52% across c and 50% along c, a contrast of 3 points by the unrounded values.", "The absorption of a small sphere of it in water has no strong, clear peak between 0.5 and 5 eV, but rises to 44 μm² per μm³ by 5 eV. The sphere's plasmon needs ε₁ near −3.5 and a small ε₂.", "From 5.49 eV to 6.95 eV, ε₁ is negative for one polarisation and positive for another, and that is the widest of several such stretches. But to count as hyperbolic it has to be larger in size than ε₂ in both, and no such range is 0.05 eV wide. Within that stretch it comes nearest at 6.37 eV, where ε is −1.5 + 7.7i across c and 1.8 + 9.1i along c."]}, "run_times": {"this_property": ["r²SCAN single point with independent-particle optics (8 atoms, 784 k-points, 101 bands, k·p interpolation between the k-points): 78 s on 4 vCPUs (AMD EPYC)."]}}